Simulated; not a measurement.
{"material": "amorphous Ba₀.₇B₀.₃O₁.₁₅ on 4H-SiC", "family": "amorphous insulators on GaN and silicon carbide", "design": {"channel": "4H-SiC", "host": "Ba", "guest": "B", "share": 0.3, "nitrogen": 0}, "what": "band alignment of amorphous Ba₀.₇B₀.₃O₁.₁₅ on 4H-SiC(0001)", "method": "The line-up is the mean of 10 stacks in r²SCAN, and the insulator's edges are the median of 6 vibrating cells in dielectric-dependent PBE0. All were quenched with the learned potential PET-MAD. The channel's edges are HSE06's, with spin–orbit coupling. The code is our DFT code, but for the channel's lattice and spin–orbit shift and the permittivity, which are VASP's. The interfaces are abrupt, with no interlayer. A stack has a gap if r²SCAN gives it over 0.3 eV at its one k-point. The others are averaged in, and the barriers are unsound if they are the majority. The optical permittivity is from r²SCAN in VASP.", "check_against_measurements": {"summary": "Barriers for holes were compared with 18 photoemission values from three groups, mostly of simple oxides on GaN. A change of insulator within one group's values was 0.63 eV off, against 1.03 eV for predicting no change, but among the metal oxides alone it was hardly better than predicting no change. Barriers for electrons failed the same check (1.6 eV off, no better than no change), and oxynitrides, the interface's own dipole and the other properties are unchecked.", "properties": {"barrier for holes": {"bar": "missed, with an error in a change of 0.63 eV, where 0.5 was allowed and predicting no change gives 1.03", "least_change_taken_as_resolved": "0.65 eV"}}, "failed": {"barrier for electrons": "an error in a change of 1.63 eV, against a bar of 0.50 and 1.60 for predicting no change"}}, "known_limit": "Against 12 measured cases on GaN and SiC, ten of this method's conduction edges were within about 0.8 eV, as often high as low. MgO's was about 3 eV too low, and that of an oxide of Al and Ti 1.5 eV too high. So a change in the barrier for electrons between insulators was no better than predicting none.", "caveats": ["By our own rule, a cell is partly crystallised if its cations' strongest Bragg peak is over half a perfect crystal's. Glassy ones have 0.15 to 0.4 of it, and some lie between.", "The hybrid's gaps of these glasses can miss those of real films by about 2 eV either way. Silica's is 9.9 eV against a measured 8.9 (Afanas'ev and Stesmans, 2000), and MgO's barriers on GaN are 2.3 eV for holes and 0.1 for electrons, against a measured 1.2 and 2.8 (Supardan and colleagues, 2019)."], "percent_of_stacks_with_a_gap": 100.0, "channel_gap_ev": 3.137, "values": {"electron_barrier_ev": 0.026, "hole_barrier_ev": 1.908, "insulator_gap_ev": 5.071, "density_g_cm3": 4.617, "optical_permittivity": 3.064}, "standard_errors_of_sampling": {"electron_barrier_ev": 0.187, "hole_barrier_ev": 0.176, "insulator_gap_ev": 0.162, "density_g_cm3": 0.041, "optical_permittivity": 0.032}, "partly_crystallised_but_counted_with_the_rest": {"stacks": "0 of 10", "cells_of_the_glass": "0 of 6"}, "definitions": "The barrier for holes is the channel's valence edge less the insulator's, and that for electrons is the insulator's conduction edge less the channel's. By our own rule, the glass's valence edge passes over one filled level for every 20 anions, which in oxides usually puts it 0.2 to 0.7 eV under the highest, and with nitrogen can put it further. Its conduction edge passes over up to as many empty levels that are spread over fewer than ten atoms.", "run_times": ["r²SCAN and HSE06 on the channel's crystal in our DFT code (8 atoms): 8 s on 16 vCPUs (Intel Xeon).", "melt, quench and vibrations of the glass with PET-MAD, 6 runs (101 atoms): 914 to 1,956 s each on 4 vCPUs (AMD EPYC, Intel Xeon).", "r²SCAN relaxation of the glass in our DFT code, 6 runs (101 atoms): 551 to 1,514 s each on 16 vCPUs (Intel Xeon).", "levels of the glass in our DFT code, once with HSE06 and twice with dielectric-dependent PBE0, 6 runs (101 atoms): 337 to 526 s each on 16 vCPUs (Intel Xeon).", "melt and quench of the insulator on the channel with PET-MAD, 10 runs (266 atoms): 547 to 7,737 s each on 16 vCPUs (AMD EPYC, Intel Xeon).", "r²SCAN relaxation of the stack in our DFT code, 10 runs (362 atoms): 236 to 728 s each on 16 vCPUs (Intel Xeon)."]}